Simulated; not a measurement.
{"formula": "Cu2MnAl", "space_group": "Fm-3m", "property": "plasma frequency and Fermi velocity", "method": {"name": "r²SCAN", "program": "The DFT code and BoltzTraP2 26.3.1", "known_error": "In our tests on 28 metals, its plasma frequencies missed the measured ones by 13% in the median and were mostly too high, most of all in the magnets Fe and FeSn, at 1.7 and 2.6 times the measured."}, "notes": ["BoltzTraP2 interpolated the bands from 145 irreducible k-points. The sums over the Fermi surface are at 300 K, without spin–orbit coupling. The plasma frequency is Drude's, unscreened. All electrons are taken to have one mean free path λ, which isn't calculated. Correlations that make electrons heavier are left out.", "These are the figures of the magnetic order that is given, and can change much with that order.", "The remaining notes are on the crystal's structure and ground state.", "r²SCAN can give a metal moments that are too large, or that the real one lacks, and can choose the wrong order."], "values": {"plasma_frequency_eV": 7.24, "rms_fermi_velocity_1e5_m_per_s": 9.23, "resistivity_times_mean_free_path_1e-16_ohm_m2": 9.29, "spin_polarisation_of_current_percent": 55}, "structure": {"cell": {"a": 5.907}, "sites": [["Cu", "8c", 0.25, 0.25, 0.25], ["Mn", "4a", 0, 0, 0], ["Al", "4b", 0.5, 0.5, 0.5]], "relaxed_in": "r²SCAN", "starting_structure": "a measured one from the Crystallography Open Database"}, "ground_state": {"method": "r²SCAN", "program": "dft", "energy_above_hull_meV_per_atom": 0, "magnetic_order": "ferromagnetic"}, "notes_on_the_results": {"notes": ["The mean plasma frequency is 6.38 eV for the majority spin and 3.43 eV for the minority spin, which add in squares. In these sums the two spins have 0.14 and 0.17 states per eV and atom, with root-mean-square velocities of 12.0 and 5.93 × 10⁵ m/s. With one relaxation time, the current's spin polarisation is 55%, in favour of the majority spin."]}, "run_times": {"this_property": ["r²SCAN single point with band energies, 3 runs (4 atoms, 16×16×16 k-mesh, spin-polarised): from 35 s (bands at 56 k-points) to 39 s (bands at 145 k-points) on 4 vCPUs (Intel Xeon), summing to 1.8 min.", "BoltzTraP2, band interpolation and Boltzmann transport, 2 runs (4 atoms, 6 bands): 8 s (56 irreducible k-points) and 13 s (145 irreducible k-points) on 4 vCPUs (Intel Xeon).", "Together these used 8.7 vCPU-minutes."]}}